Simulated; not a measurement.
{"subject": "In₂O₃ with Ge on 3.12% of the In sites (9.5×10²⁰ cm⁻³)", "series": ["Dopants on 3.12% of the In sites of In₂O₃ (9.5×10²⁰ cm⁻³)", "Ge on In in In₂O₃"], "host": {"name": "In₂O₃", "space_group": "Ia-3", "conventional_vectors_ang": {"a": [0.0, 0.0, -10.157], "b": [0.0, 10.157, 0.0], "c": [10.157, 0.0, 0.0]}, "about": "Its lattice was relaxed beforehand in our DFT code, with r²SCAN.", "conduction_edge_at": "Γ", "valence_edge_at": "0.19 of the way from Γ to H"}, "cell": {"about": "One neutral dopant in a periodic cell with the undoped lattice, so the dopants form an ordered array, all of them substitutional, with no pairs, clusters or compensating defects. It doesn't show whether so much can be dissolved, or how much of it would be active in a real sample. In particular, one neutral dopant can't form a negative DX centre by taking another's electron.", "formula": "In31O48Ge", "nearest_dopants_apart_ang": 10.2, "vectors_ang": [[10.157, 0.0, 0.0], [0.0, 10.157, 0.0], [0.0, 0.0, 10.157]]}, "structure": {"method": "r²SCAN in VASP 6.6.1 (our patched build), on a k-mesh of 3×3×3, through Γ, with our own optimiser. PBEsol first relaxed 12 starts with no symmetry in a cell of 80 atoms: the dopant on each of the 2 distinct sites, and on the best one or two, with its neighbours moved out or in, with a bond broken in either of two ways, and shaken. r²SCAN then relaxed the lowest few there, each with the symmetry that it nearly had, and the best once more with no symmetry and a bond stretched. A form with less symmetry is taken only if it's lower by about 0.03 eV. In r²SCAN, a dopant whose valence differs from the replaced atom's began with a moment, and unless one is given lost it, or was lower without it. A hybrid's own relaxation, which wasn't run, might trap a carrier that this leaves free.", "site": "In 8b, beside 6 O", "point_group": "-3", "keeps_the_site's_symmetry": true, "dopant's_move_ang": 0.0, "bonds_ang": ["O 1.961", "O 1.961", "O 1.961", "O 1.961", "O 1.961", "O 1.961"], "the_replaced_atom's_bonds_ang": ["O 2.183", "O 2.183", "O 2.183", "O 2.183", "O 2.183", "O 2.183"], "atoms_near_the_dopant_ang": ["Ge 0.000 0.000 0.000", "O 0.793 -1.284 -1.252", "O 1.252 -0.793 1.284", "O 1.284 1.252 -0.793", "O -0.793 1.284 1.252", "O -1.252 0.793 -1.284", "O -1.284 -1.252 0.793", "In 2.163 0.025 -2.509", "In -2.509 2.163 0.025", "In -0.025 2.509 -2.162", "In -2.162 -0.025 2.509", "In 2.509 -2.162 -0.025", "In 0.025 -2.509 2.163", "In -2.870 -0.028 -2.526", "In 2.526 2.870 0.028", "In 0.028 2.526 2.870", "In 2.870 0.028 2.526", "In -2.526 -2.870 -0.028", "In -0.028 -2.526 -2.870", "O -0.960 -3.688 -1.354", "O 1.354 0.960 3.688", "O 3.688 1.354 0.960", "O 0.960 3.688 1.354", "O -1.354 -0.960 -3.688", "O -3.688 -1.354 -0.960", "O 0.964 1.422 -3.687", "O 3.687 -0.965 -1.422", "O 1.422 -3.687 0.964", "O -0.965 -1.422 3.687", "O -3.687 0.964 1.422", "O -1.422 3.687 -0.965"], "other_forms": [{"energy_over_it_eV": 0.23, "site": "In 24d, beside 6 O", "point_group": "2", "keeps_the_site's_symmetry": true, "dopant's_move_ang": 0.0, "bonds_ang": ["O 1.918", "O 1.918", "O 1.964", "O 1.964", "O 2.066", "O 2.066"]}], "notes": ["Another site or form lies close, and the other methods might prefer it."]}, "lattice_strain": {"method": "r²SCAN in VASP 6.6.1 (our patched build): the doped cell's stress, less the undoped cell's and corrected for the plane waves' cutoff and the forces left on its atoms, over the host's stiffness. This is the strain that would free the cell, to first order, averaged over the dopant's orientations. It includes the free carriers' own effect. The bands below are at the undoped lattice, and the gap's further change is the undoped host's under this strain, in r²SCAN.", "known_error": "Against measured lattices, for 17 dopants in Si, Ge, diamond, GaAs, GaSb and two oxides, the median error in the strain over the dopants' density was 0.25 Å³, or 9%, with every sign right, which passed our check. In those oxides, Nb's in SrTiO₃ was 1% too large, and Sn's in In₂O₃ 37% too small. It has no layered host.", "mean_linear_strain_percent": -0.174, "linear_strain_over_the_dopants'_density_ang3": -1.82, "gap's_further_change_eV": 0.03}, "bands": {"method": "Each method is a self-consistent run in VASP 6.6.1 (our patched build) on the structure above, with a Gaussian smearing of 0.08 eV and no spin–orbit coupling. Our own script unfolds its orbitals by projecting them on the host's Bloch states. A doped cell's band edge is where most of the weight of the host's edge state has gone, so the dopant's own states may lie in the gap beyond it. Where the dopant splits degenerate states, an edge or valley is the mean of those that fold onto one k-point of the cell. Changes are from the same cell with no dopant, and an edge's own shift is against the mean potential at the cores of the host's atoms beyond the dopant's neighbours. A share on an atom is that of the weight within all the atoms' spheres. Carriers count as free where over half of their orbital (or 35%, if that gives a whole number of them) lies on the host's few states nearest the edge, or nearly all on its nearest dozen, and the edge itself holds some. Two filled orbitals that share one such state evenly count as one. The plane waves reach 430 eV, with the PAW files Ge_d_GW, In_d_GW and O_GW. The undoped host's Fermi surface for that many carriers comes from fine k-meshes of its primitive cell, in the same method, at 0 K, and gives the rigid bands' values. The unfolded band's shift and slope at one pair of k-points then give the values with the dopant, and those with the same carriers in a uniform background in its place. Those points lie away from the array's Bragg planes, on HSE06's surface for the nearest of 0.5, 1, 2 or 3 carriers in the cell. An ordered array also slows an orbital just by mixing in the host's states that it folds nearby, as a random alloy wouldn't. So the slope is divided by that which the same mixture of up to 14 of the nearest would have in the rigid bands. The Fermi level and the edges keep the array's repulsion between those states, except among nearly level ones, whose mean is taken. The optical mass is ne²/ε₀ωp², with ωp unscreened, so a measured plasma edge lies lower by about √ε∞. It has no enhancement by phonons. None of these functionals has the carriers' dynamical screening, which narrows a real doped crystal's gap, and only the hybrid has part of their exchange. The absorption edge is the lowest vertical transition that the carriers don't block, whether or not it's allowed, with no excitons or band tails. The band that holds no carriers is taken to shift as its edge does. The array folds host states near the conduction edge onto each other, and the dopant's self-consistent potential mixes them. The scattering potential is the root-mean-square matrix element between those that first become nearly level, about 1.21 eV from the edge and 0.62 Å⁻¹ apart, times the cell's volume. Where a second band is nearly level at the same wavevector, the mean includes the element with it too, which may be zero by symmetry. In the Born approximation the rate of scattering between them goes as its square. It isn't a mobility, and says nothing of scattering between other states. It's left out where the dopant mixes them strongly with further levels.", "known_error": "The masses missed our check against measured plasma energies: for 10 pairs of host and dopant, HSE06's median error was 32%, and the meta-GGAs' 19 to 34%. In HSE06, Mo in In₂O₃ got no mass, and counts as a miss. P in Ge was within 1%, Sn in In₂O₃ about 10% too light, C in GaAs 45% too heavy, and Nb in SrTiO₃ 65% too light. Two labs' masses for Al in ZnO themselves differ by a factor of 1.8. The rise of the absorption edge, or of the Fermi level over the valence edge, missed our check: for 10 donors in oxides and GaN, HSE06's was always above the measured one, by a median of 0.24 eV, or 82%, and the meta-GGAs' by 0.23 to 0.29 eV. It had the right order in 39 of the 41 pairs of one lab's samples that differ by over 0.05 eV. The gap's narrowing by carriers missed our check: for Si in β-Ga₂O₃ and Zn in GaAs, HSE06 gave only about 12% of that inferred from measurements, and the meta-GGAs about 5%. In our tests on F in ZnO and Al in Si, a cutoff of 620 eV with finer grids moved the meta-GGAs' change of gap, Fermi level and mass by at most 1%. For Al in 54 atoms of Si, a finer k-mesh moved HSE06's by 3%, 1% and under 1%. The array's shape matters. For 147 dopants in two shapes of cell, scaled to one concentration, r²SCAN's change of gap differed by a median of 0.012 eV (28% of it), and for one in ten by over 0.04 eV, or more than its own size. Between two shapes of cell, for 120 donors and acceptors in r²SCAN, the dopant's effect on the Fermi level differed by a median of 0.006 eV (2% of its depth), and for one in ten by over 0.04 eV (9%). Its effect on the mass differed by under 4% of the mass for nine in ten.", "HSE06, a screened hybrid": {"k_mesh": "2×2×2, shifted off Γ", "spin": "It was run without spin.", "outcome": "Each dopant gives 1 free electron to the host's conduction band, or 9.5×10²⁰ cm⁻³.", "undoped_gap_eV": 2.587, "gap_change_eV": -0.188, "conduction_edge": {"shift_eV": -0.201, "weight_kept_percent": 98, "on_the_dopant_percent": 2.5}, "valence_edge": {"shift_eV": -0.013, "weight_kept_percent": 93, "on_the_dopant_percent": 0.1}, "free_electrons": {"with_the_dopant": {"fermi_level_above_the_conduction_edge_eV": 1.222, "fermi_level_above_the_valence_edge_eV": 3.621, "absorption_edge's_rise_eV": 1.045, "optical_mass_in_electron_masses": 0.37, "unscreened_plasma_energy_eV": 1.89}, "undoped_in_a_uniform_background": {"gap_change_eV": -0.108, "fermi_level_above_the_conduction_edge_eV": 1.23, "absorption_edge's_rise_eV": 1.133, "optical_mass_in_electron_masses": 0.367, "unscreened_plasma_energy_eV": 1.89}, "undoped_with_rigid_bands": {"fermi_level_above_the_conduction_edge_eV": 1.201, "absorption_edge's_rise_eV": 1.211, "optical_mass_in_electron_masses": 0.374, "unscreened_plasma_energy_eV": 1.88, "states_at_the_fermi_level_per_eV_cm3": 1.5e+21}}, "band_at_the_fermi_surface": {"slope_over_the_undoped_band's": 1.01, "with_only_the_seven_nearest_put_down_to_the_array": 1.01, "with_the_array's_own_slowing": 1.01, "weight_kept_percent": 97, "on_the_dopant_percent": 2.5, "mostly_in_its_shell": "s", "on_the_replaced_atom_when_undoped_percent": 1.7}, "scattering_potential_for_electrons_eV_ang3": 53.0}, "r²SCAN, a meta-GGA": {"k_mesh": "3×3×3, through Γ", "spin": "It was run without spin.", "outcome": "Each dopant gives 1 free electron to the host's conduction band, or 9.5×10²⁰ cm⁻³.", "undoped_gap_eV": 1.647, "gap_change_eV": -0.1, "conduction_edge": {"shift_eV": -0.114, "weight_kept_percent": 97, "on_the_dopant_percent": 2.2}, "valence_edge": {"shift_eV": -0.014, "weight_kept_percent": 92, "on_the_dopant_percent": 0.0}, "free_electrons": {"with_the_dopant": {"fermi_level_above_the_conduction_edge_eV": 1.207, "fermi_level_above_the_valence_edge_eV": 2.754, "absorption_edge's_rise_eV": 1.118, "optical_mass_in_electron_masses": 0.391, "unscreened_plasma_energy_eV": 1.83}, "undoped_in_a_uniform_background": {"gap_change_eV": -0.02, "fermi_level_above_the_conduction_edge_eV": 1.212, "absorption_edge's_rise_eV": 1.204, "optical_mass_in_electron_masses": 0.388, "unscreened_plasma_energy_eV": 1.84}, "undoped_with_rigid_bands": {"fermi_level_above_the_conduction_edge_eV": 1.207, "absorption_edge's_rise_eV": 1.219, "optical_mass_in_electron_masses": 0.389, "unscreened_plasma_energy_eV": 1.84, "states_at_the_fermi_level_per_eV_cm3": 1.6e+21}, "rigid_bands'_change_with_spin_orbit_coupling": {"fermi_level's_depth_eV": -0.001, "optical_mass_percent": 0}}, "band_at_the_fermi_surface": {"slope_over_the_undoped_band's": 0.99, "with_only_the_seven_nearest_put_down_to_the_array": 0.99, "with_the_array's_own_slowing": 0.99, "weight_kept_percent": 97, "on_the_dopant_percent": 2.3, "mostly_in_its_shell": "s", "on_the_replaced_atom_when_undoped_percent": 1.8}, "scattering_potential_for_electrons_eV_ang3": 49.0}, "TASK, a meta-GGA made for band gaps": {"k_mesh": "3×3×3, through Γ", "spin": "It was run without spin.", "outcome": "Each dopant gives 1 free electron to the host's conduction band, or 9.5×10²⁰ cm⁻³.", "undoped_gap_eV": 2.672, "gap_change_eV": -0.141, "conduction_edge": {"shift_eV": -0.156, "weight_kept_percent": 97, "on_the_dopant_percent": 2.7}, "valence_edge": {"shift_eV": -0.015, "weight_kept_percent": 93, "on_the_dopant_percent": 0.0}, "free_electrons": {"with_the_dopant": {"fermi_level_above_the_conduction_edge_eV": 1.109, "fermi_level_above_the_valence_edge_eV": 3.641, "absorption_edge's_rise_eV": 0.983, "optical_mass_in_electron_masses": 0.397, "unscreened_plasma_energy_eV": 1.82}, "undoped_in_a_uniform_background": {"gap_change_eV": -0.053, "fermi_level_above_the_conduction_edge_eV": 1.119, "absorption_edge's_rise_eV": 1.081, "optical_mass_in_electron_masses": 0.394, "unscreened_plasma_energy_eV": 1.83}, "undoped_with_rigid_bands": {"fermi_level_above_the_conduction_edge_eV": 1.11, "absorption_edge's_rise_eV": 1.124, "optical_mass_in_electron_masses": 0.396, "unscreened_plasma_energy_eV": 1.82, "states_at_the_fermi_level_per_eV_cm3": 1.6e+21}}, "band_at_the_fermi_surface": {"slope_over_the_undoped_band's": 1.0, "with_only_the_seven_nearest_put_down_to_the_array": 1.0, "with_the_array's_own_slowing": 0.99, "weight_kept_percent": 96, "on_the_dopant_percent": 2.9, "mostly_in_its_shell": "s", "on_the_replaced_atom_when_undoped_percent": 1.7}, "scattering_potential_for_electrons_eV_ang3": 61.0}, "LAK, a meta-GGA made for gaps and bonding": {"k_mesh": "3×3×3, through Γ", "spin": "It was run without spin.", "outcome": "Each dopant gives 1 free electron to the host's conduction band, or 9.5×10²⁰ cm⁻³.", "undoped_gap_eV": 1.913, "gap_change_eV": -0.096, "conduction_edge": {"shift_eV": -0.108, "weight_kept_percent": 98, "on_the_dopant_percent": 2.3}, "valence_edge": {"shift_eV": -0.012, "weight_kept_percent": 92, "on_the_dopant_percent": 0.0}, "free_electrons": {"with_the_dopant": {"fermi_level_above_the_conduction_edge_eV": 1.169, "fermi_level_above_the_valence_edge_eV": 2.986, "absorption_edge's_rise_eV": 1.083, "optical_mass_in_electron_masses": 0.394, "unscreened_plasma_energy_eV": 1.83}, "undoped_in_a_uniform_background": {"gap_change_eV": -0.006, "fermi_level_above_the_conduction_edge_eV": 1.174, "absorption_edge's_rise_eV": 1.178, "optical_mass_in_electron_masses": 0.391, "unscreened_plasma_energy_eV": 1.83}, "undoped_with_rigid_bands": {"fermi_level_above_the_conduction_edge_eV": 1.172, "absorption_edge's_rise_eV": 1.182, "optical_mass_in_electron_masses": 0.392, "unscreened_plasma_energy_eV": 1.83, "states_at_the_fermi_level_per_eV_cm3": 1.6e+21}}, "band_at_the_fermi_surface": {"slope_over_the_undoped_band's": 0.99, "with_only_the_seven_nearest_put_down_to_the_array": 0.99, "with_the_array's_own_slowing": 0.99, "weight_kept_percent": 97, "on_the_dopant_percent": 2.4, "mostly_in_its_shell": "s", "on_the_replaced_atom_when_undoped_percent": 1.8}, "scattering_potential_for_electrons_eV_ang3": 50.0}, "agreement": "The methods agree on the number of free carriers. At the undoped lattice the gap narrows in HSE06, r²SCAN, TASK and LAK. Against the rigid bands', the optical mass changes by no more than 8% in HSE06, r²SCAN, TASK and LAK."}, "run_times": ["PBEsol relaxation of a doped cell in VASP, 12 runs (80 atoms): 252 to 1,372 s each on 8 vCPUs (AMD EPYC, Intel Xeon).", "r²SCAN relaxation of a doped cell in VASP, 5 runs (80 atoms): 1,978 to 9,671 s each on 32 vCPUs (AMD EPYC, Intel Xeon).", "r²SCAN bands of the doped cell in VASP (80 atoms): 1,081 s on 32 vCPUs (AMD EPYC).", "r²SCAN bands of the undoped cell in VASP (80 atoms): 659 s on 32 vCPUs (AMD EPYC).", "r²SCAN bands of the undoped cell with carriers in a uniform background in VASP (80 atoms): 745 s on 32 vCPUs (AMD EPYC).", "TASK bands of the doped cell in VASP (80 atoms): 1,845 s on 32 vCPUs (AMD EPYC).", "the undoped cell's bands in VASP, with no result: 1,878 s on 32 vCPUs (Intel Xeon).", "TASK bands of the undoped cell in VASP (80 atoms): 966 s on 32 vCPUs (AMD EPYC).", "TASK bands of the undoped cell with carriers in a uniform background in VASP (80 atoms): 1,816 s on 32 vCPUs (AMD EPYC).", "LAK bands of the doped cell in VASP (80 atoms): 1,280 s on 32 vCPUs (AMD EPYC).", "LAK bands of the undoped cell in VASP (80 atoms): 661 s on 32 vCPUs (Intel Xeon).", "LAK bands of the undoped cell with carriers in a uniform background in VASP (80 atoms): 913 s on 32 vCPUs (AMD EPYC).", "HSE06 bands of the doped cell in VASP (80 atoms): 6,646 s on 32 vCPUs (AMD EPYC).", "HSE06 bands of the undoped cell in VASP (80 atoms): 4,072 s on 32 vCPUs (AMD EPYC).", "HSE06 bands of the undoped cell with carriers in a uniform background in VASP (80 atoms): 5,181 s on 32 vCPUs (Intel Xeon).", "r²SCAN stress of the doped cell in VASP (80 atoms): 1,941 s on 16 vCPUs (AMD EPYC).", "r²SCAN stress of the undoped cell in VASP (80 atoms): 1,470 s on 16 vCPUs (AMD EPYC)."]}